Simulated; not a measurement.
{"material": "amorphous Tb₂O₃ on 4H-SiC", "family": "amorphous insulators on GaN and silicon carbide", "design": {"channel": "4H-SiC", "host": "Tb", "guest": null, "share": 0.1, "nitrogen": 0}, "what": "band alignment of amorphous Tb₂O₃ on 4H-SiC(0001)", "method": "The line-up is the mean of 10 stacks in r²SCAN, and the insulator's edges are the median of 6 vibrating cells in dielectric-dependent PBE0. All were quenched with the learned potential PET-MAD. The channel's edges are HSE06's, with spin–orbit coupling. The code is our DFT code, but for the channel's lattice and spin–orbit shift and the permittivity, which are VASP's. The interfaces are abrupt, with no interlayer. A stack has a gap if r²SCAN gives it over 0.3 eV at its one k-point. The others are averaged in, and the barriers are unsound if they are the majority. The optical permittivity is from r²SCAN in VASP.", "check_against_measurements": {"summary": "Barriers for holes were compared with 18 photoemission values from three groups, mostly of simple oxides on GaN. A change of insulator within one group's values was 0.63 eV off, against 1.03 eV for predicting no change, but among the metal oxides alone it was hardly better than predicting no change. Barriers for electrons failed the same check (1.6 eV off, no better than no change), and oxynitrides, the interface's own dipole and the other properties are unchecked.", "properties": {"barrier for holes": {"bar": "missed, with an error in a change of 0.63 eV, where 0.5 was allowed and predicting no change gives 1.03", "least_change_taken_as_resolved": "0.65 eV"}}, "failed": {"barrier for electrons": "an error in a change of 1.63 eV, against a bar of 0.50 and 1.60 for predicting no change"}}, "known_limit": "Against 12 measured cases on GaN and SiC, ten of this method's conduction edges were within about 0.8 eV, as often high as low. MgO's was about 3 eV too low, and that of an oxide of Al and Ti 1.5 eV too high. So a change in the barrier for electrons between insulators was no better than predicting none. Where our DFT code holds a lanthanide's 4f shell in the core, it uses pslibrary's PAW files with an added f projector. That projector was set by agreement with VASP, so a repeat in VASP isn't wholly independent.", "caveats": ["The learned potential treated Tb as Y. DFT has Tb with its 4f shell in the core, so the edges leave out any 4f levels.", "By our own rule, a cell is partly crystallised if its cations' strongest Bragg peak is over half a perfect crystal's. Glassy ones have 0.15 to 0.4 of it, and some lie between.", "The hybrid's gaps of these glasses can miss those of real films by about 2 eV either way. Silica's is 9.9 eV against a measured 8.9 (Afanas'ev and Stesmans, 2000), and MgO's barriers on GaN are 2.3 eV for holes and 0.1 for electrons, against a measured 1.2 and 2.8 (Supardan and colleagues, 2019)."], "caution": "Some of these results are doubtful; see the notes after them.", "percent_of_stacks_with_a_gap": 100.0, "channel_gap_ev": 3.137, "values": {"electron_barrier_ev": -0.404, "hole_barrier_ev": 2.427, "insulator_gap_ev": 5.16, "density_g_cm3": 7.695, "optical_permittivity": 3.812}, "standard_errors_of_sampling": {"electron_barrier_ev": 0.167, "hole_barrier_ev": 0.147, "insulator_gap_ev": 0.106, "density_g_cm3": 0.06, "optical_permittivity": 0.028}, "partly_crystallised_but_counted_with_the_rest": {"stacks": "5 of 10", "cells_of_the_glass": "3 of 6"}, "definitions": "The barrier for holes is the channel's valence edge less the insulator's, and that for electrons is the insulator's conduction edge less the channel's. By our own rule, the glass's valence edge passes over one filled level for every 20 anions, which in oxides usually puts it 0.2 to 0.7 eV under the highest, and with nitrogen can put it further. Its conduction edge passes over up to as many empty levels that are spread over fewer than ten atoms.", "notes_on_the_results": {"caveats": ["Half or more of this design's stacks partly crystallised, so its mean barriers aren't those of a wholly amorphous insulator."]}, "run_times": ["r²SCAN and HSE06 on the channel's crystal in our DFT code (8 atoms): 8 s on 16 vCPUs (Intel Xeon).", "melt, quench and vibrations of the glass with PET-MAD, 6 runs (95 atoms): 2,027 to 2,539 s each on 4 vCPUs (AMD EPYC).", "r²SCAN relaxation of the glass in our DFT code, 6 runs (95 atoms): 109 to 561 s each on 16 vCPUs (AMD EPYC, Intel Xeon).", "levels of the glass in our DFT code, once with HSE06 and twice with dielectric-dependent PBE0, 6 runs (95 atoms): 208 to 405 s each on 16 vCPUs (AMD EPYC).", "melt and quench of the insulator on the channel with PET-MAD, 10 runs (270 atoms): 824 to 5,492 s each on 16 vCPUs (AMD EPYC, Intel Xeon).", "r²SCAN relaxation of the stack in our DFT code, 10 runs (366 atoms): 248 to 428 s each on 16 vCPUs (AMD EPYC, Intel Xeon)."]}